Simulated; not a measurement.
{"formula": "Ca5Mg4Rh4", "space_group": "I4/m", "property": "surface energy and work function", "of": {"face": "(1 1 0)", "terminations": ["Ca, with Ca at 0.61 Å and Rh at 1.65 Å beneath it as cut", "Ca, with Rh at 1.04 Å beneath it as cut"]}, "method": {"name": "r²SCAN on a slab", "program": "dft", "known_error": "In our r²SCAN tests, work functions were 0.2 eV too low on average and up to 0.7 (37 faces of 16 crystals), and five elements' mean surface energies within 21% of measurement; compounds' are untested."}, "notes": ["The surface stress is rough: in our test on one face of a metal, it went from 0.8 to 1.9 N/m with the mesh and the thickness.", "The cut breaks 17.2 Ca–Ca (3.56 to 3.61 Å), 17.2 Ca–Rh (3.02 to 3.11 Å) and 5.7 Ca–Mg (3.34 Å) bonds per nm², for the two new faces together.", "The slab's two sides differ, so its energy and stress are their means, and any pair of numbers is in the order of the terminations.", "The slab is bare and stoichiometric. A learned potential (PET-OMat) chose its cut and starting positions, from which r²SCAN relaxed it, with its middle held. A reconstruction may have been missed, and no other thickness was tried."], "values": {"mean_surface_energy_J_per_m2": 0.86, "work_function_eV": [2.56, 2.67], "mean_tensile_surface_stress_averaged_over_directions_N_per_m": 0.9, "outer_atoms_move_out_from_slab_middle_A": [{"Ca": 0.0}, {"Ca": -0.18}]}, "structure": {"cell": {"a": 11.67, "c": 4.235}, "sites": [["Ca", "2a", 0, 0, 0], ["Ca", "8h", 0.2931, 0.3676, 0], ["Mg", "8h", 0.1109, 0.5806, 0], ["Rh", "8h", 0.0533, 0.2533, 0]], "relaxed_in": "r²SCAN", "starting_structure": "a calculated one from the Alexandria database", "slab": {"atoms": 26, "thickness_A": 16.5, "surface_cell": {"a": 4.24, "b": 8.52, "gamma": 75.6}}}, "ground_state": {"method": "r²SCAN", "program": "dft", "energy_above_hull_meV_per_atom": 39, "magnetic_order": "none"}, "notes_on_the_results": {"notes": ["Another cut of this face gives 0.85 J/m²."]}, "run_times": {"this_property": ["The learned potential PET-OMat, first guess at the structure, which DFT may not use (13 atoms): 10 s on 4 vCPUs (Intel Xeon).", "The learned potential PET-OMat, screening and relaxations of candidate slabs, 3 runs (at most 112 atoms): from 34 s (1 face) to 4.7 min (14 faces) on 16 vCPUs, summing to 6.2 min.", "r²SCAN relaxation in a fixed cell, 5 runs (cell with vacuum): from 79 s (26 atoms, 36 k-points, 4 steps) to 2.5 min (52 atoms, 18 k-points, 5 steps) on 16 vCPUs (Intel Xeon), summing to 8.8 min.", "r²SCAN single point, 10 runs: from 65 s (13 atoms, 728 k-points) to 3.3 min (26 atoms, 416 k-points) on 16 vCPUs (Intel Xeon), summing to 18 min.", "Together these used 8.8 vCPU-hours.", "These runs were for 5 cuts of its faces together."]}}